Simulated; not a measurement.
{"material": "P6₃/mmc Hf(0001) on Fd-3m HfW₂(111)", "family": "joints between two conductors", "design": {"substrate": "HfW2", "film": "Hf", "fit": 1}, "method": "One abrupt interface between two stoichiometric slabs in vacuum, at 0 K, with the film strained to the substrate. Indices are on the axes of each space group's standard setting. Each crystal was relaxed beforehand in r²SCAN+rVV10 in VASP. The learned potential PET-MAD ranked its faces and endings, and with D3 chose the arrangement, and but for magnetic metals and some other magnets set the film's thinning and inner displacements and each slab's far face, which DFT holds as they are. r²SCAN+rVV10 in our DFT code (PAW, 480 eV, dipole correction) relaxed up to 6 Å on each side of the interface, and the same atoms of each slab alone, for up to three pairs of endings. The values are those of the pair with the highest work of separation less the cost of its two cuts, which is the potential's less what the bare slabs gain in DFT.", "check_against_measurements": {"summary": "The works were compared with published values for 30 pairs. The 6 pairs of solid elements, whose values rest on estimated surface energies, were 0.27 J/m² off (root mean square), but the 24 of a metal on a carbide, nitride or boride, mostly measured as liquid drops and then raised by 28% (the median by which the solid metals' calculated surface energies exceed their liquids' measured surface tensions), were 1.3 J/m² too high on average, and their differences hardly beat predicting none (1.15 against 1.26 J/m²). The work functions of 41 faces, nearly all of elements, were 0.31 eV off, and 0.11 eV too low on average. Works between other compounds, and the distance, are unchecked. About a fifth of the library was added after this comparison: most of its magnets, ordered alloys and semimetals, every crystal of over 24 atoms, and those with Pr, Nd or a noble gas.", "properties": {"work of separation": {"bar": "missed, with an error in a change of 1.18 J/m², against a bar of 0.45 and 1.44 for predicting no change", "least_change_taken_as_resolved": "1.45 J/m²"}, "contact potential": {"bar": "missed, with an error in a change of 0.41 eV, against a bar of 0.30 and 0.82 for predicting no change", "least_change_taken_as_resolved": "0.45 eV"}}}, "warnings": ["Nothing tests how far the two crystals would react in time, or whether this interface could be grown. Other faces, endings or oxygen contents can give very different values."], "substrate": {"formula": "HfW2", "space_group": "Fd-3m", "lattice_lengths_A": [7.558, 7.558, 7.558], "face": "(111)", "cells_in_the_ending": 1, "outer_planes_before_relaxing": "W₃, Hf at 1.6 Å, W at 2.2 Å, Hf at 2.7 Å", "on_the_relaxed_bare_face": "each element's outermost atom lies at a depth of 0.0 Å for W and 1.5 Å for Hf", "bare_work_function_eV": 5.12}, "film": {"formula": "Hf", "space_group": "P6_3/mmc", "lattice_lengths_A": [3.183, 3.183, 5.022], "face": "(0001)", "cells_in_the_ending": 1, "outer_planes_before_relaxing": "Hf, Hf at 2.5 Å", "note": "The lattice lengths are the unstrained crystal's, and the bare levels the strained film's.", "bare_work_function_eV": 4.73}, "fit": "3 cells of Hf(0001) on 1 of HfW₂(111), with [01-10] along [10-1], in 24.7 Å² and 33 atoms; the film is strained by −3.0% and −3.0% in the plane and +1.2% along its normal", "values": {"work_of_separation_J_per_m2": 6.43, "shortest_distance_across_A": 2.9, "contact_potential_eV": -0.39}, "standard_errors": {}, "definitions": {"work_of_separation_J_per_m2": "The energy to part the interface into two relaxed slabs, with the film still strained.", "shortest_distance_across_A": "The shortest distance between an atom of the substrate and one of the film.", "contact_potential_eV": "The film's work function less the substrate's, on the bare faces that join."}, "search": ["the learned potential PET-MAD, with D3's dispersion, relaxed 30 placings of 3 pairs of endings, and has a work of separation of 6.33 J/m² for this one", "HfW₂ ends, before relaxing and in one cell of its face, in W₃, Hf at 1.6 Å, W at 2.2 Å, Hf at 2.7 Å", "Hf ends, before relaxing and in one cell of its face, in Hf, Hf at 2.5 Å"], "other_endings": [], "bonding": "shortest distance across 2.90 Å (Hf–W, the film's atom first); contacts within 1.17 times their covalent radii and 0.7 Å of both atoms' shortest: Hf–W 48.5 per nm² at 2.90–3.13 Å, Hf–Hf 4.0 per nm² at 3.25 Å", "structure": {"cell_A": [[5.344, 0.0, 0.0], [-2.672, 4.628, 0.0], [0.0, 0.0, 38.4]], "symbols": "Hf W Hf W W W Hf W Hf W W W Hf W Hf W W W Hf Hf Hf Hf Hf Hf Hf Hf Hf Hf Hf Hf Hf Hf Hf", "substrate_atoms": 18, "positions_from_the_learned_potential_A": [[2.68, 1.55, 7.3], [0.01, 0.0, 7.72], [0.01, 3.09, 8.22], [4.01, 0.77, 9.84], [1.34, 0.77, 9.83], [2.68, 3.08, 9.84], [0.0, 3.09, 11.47], [2.67, 1.54, 12.01], [0.0, 0.0, 12.57], [1.34, 2.32, 14.21], [4.01, 2.31, 14.2], [-0.0, 4.63, 14.2], [5.34, 0.0, 15.86], [-0.0, 3.09, 16.38], [2.67, 1.54, 16.93], [-1.35, 3.86, 18.59], [1.34, 3.86, 18.59], [-0.0, 1.53, 18.59], [2.65, 1.53, 31.1], [0.87, 4.62, 28.63], [2.66, 1.54, 26.05], [3.54, 0.03, 23.52], [2.67, 1.55, 20.19], [-0.02, 3.08, 31.1], [0.87, 1.53, 28.63], [-0.01, 3.08, 26.05], [0.91, 1.53, 23.52], [-0.01, 3.09, 21.08], [2.65, 4.62, 31.1], [3.55, 3.07, 28.63], [2.66, 4.62, 26.05], [3.52, 3.05, 23.51], [5.33, 0.0, 21.02]], "relaxed_positions_A": [[2.68, 1.55, 7.3], [0.01, 0.0, 7.72], [0.01, 3.09, 8.22], [4.01, 0.77, 9.84], [1.34, 0.77, 9.83], [2.68, 3.08, 9.84], [0.0, 3.09, 11.47], [2.67, 1.54, 12.01], [0.0, 0.0, 12.57], [1.34, 2.31, 14.2], [4.01, 2.31, 14.2], [-0.0, 4.63, 14.2], [5.34, -0.0, 15.84], [-0.0, 3.08, 16.37], [2.67, 1.54, 16.93], [-1.34, 3.86, 18.57], [1.34, 3.86, 18.56], [-0.0, 1.53, 18.57], [2.67, 1.54, 31.06], [0.89, 4.63, 28.6], [2.67, 1.55, 26.01], [3.55, 0.06, 23.47], [2.67, 1.55, 20.18], [-0.0, 3.09, 31.06], [0.89, 1.54, 28.6], [-0.0, 3.09, 26.01], [0.94, 1.53, 23.47], [0.0, 3.09, 21.07], [2.67, 4.63, 31.06], [3.56, 3.09, 28.6], [2.67, 4.63, 26.01], [3.52, 3.05, 23.47], [5.34, 0.01, 21.03]], "largest_force_eV_per_A": 0.017}, "run_times": ["structure search with the learned potential PET-MAD and D3 (33 atoms): 160 s on 16 vCPUs (AMD EPYC).", "r²SCAN+rVV10 relaxation of a slab in our DFT code, 3 runs (15 to 33 atoms): 45 to 114 s each on 16 vCPUs (AMD EPYC).", "r²SCAN+rVV10 single point of a slab in our DFT code, 3 runs (15 to 33 atoms): 30 to 137 s each on 16 vCPUs (AMD EPYC)."]}